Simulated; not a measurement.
{"formula": "Cs2NaMoF6", "space_group": "Fm-3m", "property": "relaxed structure and formation energy", "method": {"name": "r²SCAN+U (U = 2.7 eV on Mo)", "program": "dft", "known_error": "On oxides and halides with a U in our tests, it missed measured formation enthalpies by 0.03 eV per atom and volumes by 1% on average. Its competing phases and elements may have used any of our builds. Put on one zero, their energies agreed within 0.13 meV per atom in nine of ten, but about one magnetic run in fifty ended in another state."}, "notes": ["A learned potential took the relaxation's first steps, and DFT finished it. No distortion of lower symmetry was looked for, except any that an order of spins or orbitals brings, so the crystal may be unstable against one.", "The hull is built from a list of measured and predicted phases of these elements, in the same method. Most of those were relaxed by a learned potential and then loosely by DFT, which in a few left the potential's cell as it was.", "The energies of the metals with a U, and of O₂, F₂ and Cl₂, each have a shift that is fitted to measured formation enthalpies.", "In our tests on fluorides of Cr and Co, the method favoured the metal's higher valence by about 0.2 eV per metal atom, which bears on the energy above the hull.", "The formation energy is relative to bcc Cs, bcc Na, Mo's fitted energy and F₂'s fitted energy.", "Our list of phases has no other structure of this formula, so none was compared.", "The relaxed crystal is itself among the listed phases, one from the Materials Project.", "The gap in r²SCAN+U may be too narrow, but a U on Mo or W can also open a gap in a crystal that is really a metal.", "r²SCAN+U can choose the wrong magnetic order, or give one to a crystal that really has none."], "caution": "Some of these results are doubtful; see the notes after them.", "values": {"formation_energy_eV_per_atom": -3.031, "energy_above_hull_meV_per_atom": 0, "band_gap_eV": 4.96, "gap_is_direct": true, "least_direct_gap_eV": 4.96, "density_g_per_cm3": 4.78, "volume_Å3_per_atom": 17.31, "magnetic_order": "ferromagnetic", "kind_of_order_is_decided_in_this_method": false, "net_moment_μB_per_formula_unit": 3.0, "dimensions_of_bonding": 3, "is_polar": false, "nearest_neighbours_Å": {"Mo–F": 2.08, "Na–F": 2.35, "Cs–F": 3.13}, "neighbours": {"Cs": "12 F at 3.13 Å [CsF₁₂ cuboctahedron]", "Na": "6 F at 2.35 Å [NaF₆ octahedron]", "Mo": "6 F at 2.08 Å [MoF₆ octahedron]", "F": "1 Mo at 2.08 Å, 1 Na at 2.35 Å and 4 Cs at 3.13 Å"}, "shortest_distances_of_other_pairs_Å": {"Cs–Na": 3.83, "Cs–Mo": 3.83}, "lowest_mixture_of_other_formulas": [{"formula": "Cs2MoF5", "space_group": "P4/mmm", "share_of_atoms": 0.8, "formation_energy_eV_per_atom": -2.971, "structure_is_from": "Alexandria"}, {"formula": "NaF", "space_group": "Fm-3m", "share_of_atoms": 0.2, "formation_energy_eV_per_atom": -2.962, "structure_is_from": "the Materials Project"}], "energy_above_that_mixture_meV_per_atom": -62}, "structure": {"cell": {"a": 8.847}, "sites": [["Cs", "8c", 0.25, 0.25, 0.25], ["Na", "4a", 0, 0, 0], ["Mo", "4b", 0.5, 0.5, 0.5], ["F", "24e", 0.2652, 0, 0]], "relaxed_in": "r²SCAN+U (U = 2.7 eV on Mo)", "before_relaxation": {"source": "a calculated one from the Materials Project", "space_group": "Fm-3m", "cell": {"a": 8.82}, "sites": [["Cs", "8c", 0.25, 0.25, 0.25], ["Na", "4a", 0, 0, 0], ["Mo", "4b", 0.5, 0.5, 0.5], ["F", "24e", 0.2651, 0, 0]]}}, "notes_on_the_results": {"notes": ["Another state ties with parallel spins, which are shown by convention.", "The lowest orders that were compared lie within 1 meV per magnetic atom of each other, so in this method the crystal would order only below about 10 K, if at all, unless other pairs of spins couple more strongly.", "Through its 6 F, Na shares corners with 6 Mo. Through its 6 F, Mo shares corners with 6 Na. That count leaves out Cs.", "The magnetic order is undecided, since the lowest states are too close to rank with confidence.", "Occupations of the d shells' natural orbitals, out of 1 for each spin, with U = 2.7 eV on Mo: Mo, majority 0.99 × 3, 0.23 × 2 and minority 0.20 × 2, 0.10 × 3.", "The band gap is direct, at X. Both edges of the gap belong to the majority spin. The valence bands are as high at W, to within 0.01 eV. The conduction bands are as low at Γ, to within 0.01 eV."]}, "run_times": {"relaxation_and_ground_state": ["r²SCAN+U single point, 5 runs (spin-polarised): from 3 s (10 atoms, 4×4×4 k-mesh) to 9 s (20 atoms, 32 k-points, light settings) on 4 vCPUs, summing to 29 s.", "r²SCAN+U single point (20 atoms, 108 k-points, spin-polarised): 8 s on 16 vCPUs (AMD EPYC).", "r²SCAN+U relaxation (10 atoms, 4×4×4 k-mesh, spin-polarised, 5 steps): 9 s on 4 vCPUs (Intel Xeon Platinum 8488C).", "r²SCAN+U single point (10 atoms, 4×4×4 k-mesh, light settings): 2 s on 4 vCPUs (AMD EPYC).", "r²SCAN+U single point with band energies, 3 runs (10 atoms, 6×6×6 k-mesh, spin-polarised): from 8 s (bands at 15 k-points) to 49 s (bands at 32 k-points) on 4 vCPUs, summing to 65 s.", "Together these used 9.1 vCPU-minutes."]}}